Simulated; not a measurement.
{"formula": "Pd5Sn7", "space_group": "I4mm", "property": "optical response and colour of a metal", "method": {"name": "r²SCAN", "program": "dft", "known_error": "In our tests on 21 metals, its reflectance near 633 nm missed the measured one by 4 percentage points in the median, but by 19 to 28 in copper, TiN and AuAl₂, and in an earlier test by 38 in VN."}, "notes": ["The spectrum is that of independent particles, without local fields or spin–orbit coupling. The free electrons' damping isn't calculated, but taken as 0.1 eV. The transitions between bands are smeared by 0.1 eV, and their lifetimes, which would smooth peaks and dips, are left out.", "A reflectance is a flat surface's at normal incidence, and the colour is that of its mirror reflection in daylight. They and ε are means over polarisations. The film is free-standing and has that mean ε, and the sunlight is AM1.5G. The sphere is far smaller than the wavelength, and a value for a range is a mean over photon energy.", "The lowest plasmon is taken as the first energy at which ε₁ rises through zero with an ε₂ under 2, or under 5 if that zero is sharp. The strongest peak of energy loss can lie far higher. Over 8 eV ε₁ often grazes zero, so the plasmon can be many eV wide, and another zero could have counted. Its energy hasn't been tested against measurement."], "structure": {"cell": {"a": 8.735, "c": 6.632}, "sites": [["Pd", "2a", 0, 0, 0], ["Pd", "8d", 0.2445, 0, 0.3487], ["Sn", "2a", 0, 0, 0.6127], ["Sn", "4b", 0, 0.5, 0.1058], ["Sn", "8c", 0.2153, 0.2153, 0.0215]], "relaxed_in": "r²SCAN", "starting_structure": "a calculated one from the Alexandria database"}, "values": {"unscreened_plasma_energy_of_free_electrons_eV": 3.73, "least_unscreened_plasma_energy_over_polarisations_eV": 3.45, "polarisation_of_plasmon_and_onset": "along c", "lowest_plasmon_eV": 12.7, "interband_onset_eV": null, "reflectance_percent": {"450 nm": 59, "550 nm": 63, "633 nm": 65, "650 nm": 65}, "permittivity_at_633_nm": {"ε1": -9.7, "ε2": 24}, "interband_ε2": {"0.5 eV": 108, "0.75 eV": 67, "1 eV": 54, "1.25 eV": 39, "1.5 eV": 36, "2 eV": 23, "3 eV": 12, "5 eV": 7.5}, "plasmonic_quality_−ε1/ε2_at_633_nm": 0.41, "colour_CIELAB": {"L*": 84, "a*": 0, "b*": 3, "C*": 3}, "sunlight_absorbed_by_an_opaque_piece_percent": 34, "daylight_through_a_10_nm_film_percent": 21, "width_of_hyperbolic_range_eV": 0.0, "absorption_of_a_small_sphere_in_water_um2_per_um3": {"400 to 700 nm": 16, "700 to 1350 nm": 3.7}, "mean_interband_ε2_from_800_to_2500_nm": 56}, "ground_state": {"method": "r²SCAN", "program": "dft", "energy_above_hull_meV_per_atom": 47, "magnetic_order": "none"}, "notes_on_the_results": {"notes": ["The free electrons' plasma energy is 3.73 eV (3.4 across c and 4.2 along c). The plasmon is given for light polarised along c, where the crystal conducts best. With the transitions between bands, the lowest plasmon lies at 12.70 eV, where that polarisation's ε₁ rises through zero and ε₂, with the free electrons' part, is 1.1.", "For light polarised along c, the ε₂ of the transitions between bands is already over 1 at 0.3 eV, the lowest energy that is looked at, so no onset is given. A clear window, in which it stays under 1 just above the plasmon, is looked for only where the plasmon lies under 5 eV.", "The absorption of a small sphere of it in water has no strong, clear peak between 0.5 and 5 eV, but rises to 71 μm² per μm³ by 5 eV. The sphere's plasmon needs ε₁ near −3.5 and a small ε₂."]}, "run_times": {"this_property": ["r²SCAN single point with independent-particle optics (12 atoms, 256 k-points, 128-point k-mesh for the optics, 193 bands, k·p interpolation between the k-points): 2.6 min on 4 vCPUs (Intel Xeon)."]}}